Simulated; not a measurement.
{"material": "amorphous Hf₀.₇B₀.₃O₁.₈₅ on monolayer WSe₂", "family": "amorphous insulators on monolayer channels", "design": {"channel": "WSe2", "host": "Hf", "guest": "B", "share": 0.3, "nitrogen": 0}, "what": "one periodic stack of amorphous Hf₀.₇B₀.₃O₁.₈₅ and monolayer WSe₂, with two interfaces", "formula": "Hf32W12B14H8O89Se24", "method": "A stack is periodic, with one perfect trigonal prismatic sheet of 12 formula units between the two faces of a film of the insulator. The film was melted and quenched alone by the learned potential PET-MAD, with every mass set to 25 u, and four hydrogens on each face, which extra anions balance (two H₂O in an oxide). Restraints kept it within 21 Å, the anions apart, and each hydrogen on an anion near its face. That potential, with D3's dispersion, laid the sheet on the film and set the stack's height. Then r²SCAN+rVV10 relaxed its atoms for up to about eight steps at Γ, and r²SCAN at one other k-point lined up the sheet and the film's middle by the potentials at their atoms. The insulator's edges are medians over 6 cells of the glass alone, which PET-MAD quenched and r²SCAN relaxed. They are from PBE0 with 1/ε∞ of exact exchange, in one snapshot of PET-MAD's zero-point and 300 K vibrations. The sheet is cut from the 2H crystal, as r²SCAN+rVV10 relaxes that. Its edges are the free sheet's in HSE06, each moved as spin–orbit coupling moves r²SCAN's. The code is our DFT code, but for the crystal, the spin–orbit shifts and the glass's ε∞, which are VASP's.", "check_against_measurements": {"summary": "This method failed its check, against 20 barriers for holes by photoemission on MoS₂ and WS₂ of one or more layers. A change of insulator was 1.31 eV off (root mean square), where 0.5 was allowed and predicting no change gives 1.28. The values were 1.0 eV off, and the worst, one each of TiO₂ and ZnO, 2.5 eV. Three changes of channel on silica were 0.95 eV off, against 0.57. Six conduction edges by internal photoemission were from 0.4 eV too low to 1.4 eV too high. These figures are from before hydrogen was tethered to the anions in the melt. The channel's gap, which the barrier for electrons subtracts, is unchecked, as are the density, the permittivity and the bonds.", "properties": {}}, "caveats": ["The barriers rest on the dipoles of the film's faces, which the potential and the assumed amount of hydrogen set, and the standard errors leave that out. The potential feels no long-range field, and nothing keeps a film unpolarised. So a stack's barriers are for the film's middle, between faces whose own can differ by 2 eV. An insulator that is grown on a sheet may meet it quite differently, and its screening of the sheet's gap isn't included.", "A stack has a gap if r²SCAN gives it over 0.3 eV at its one k-point. The others are averaged in, and the mean is unsound if they are the majority.", "By our own rule, a cell is partly crystallised if its cations' strongest Bragg peak is over half a perfect crystal's. Glassy ones have 0.15 to 0.4 of it, and some lie between.", "The hybrid's gaps of these glasses can miss those of real films by about 2 eV either way. Silica's is 9.9 eV against a measured 8.9 (Afanas'ev and Stesmans, 2000).", "The quick quench leaves defects in some films, such as molecules of water, or silicon with under four anions."], "this_stack": {"electron_barrier_ev": 1.188, "hole_barrier_ev": 3.867, "r2scan_gap_at_one_k_point_ev": 2.287}, "mean_of_all_stacks": {"electron_barrier_ev": 1.556, "hole_barrier_ev": 3.497, "percent_with_a_gap": 100.0}, "partly_crystallised": false, "strongest_bragg_peak_of_the_cations": 0.214, "closest_pair_across_without_hydrogen": {"atoms": "Se–O", "angstrom": 2.95}, "hydrogens_on_no_anion": 0, "quench_ps": 14.7, "structure_from_learned_potential": {"lattice_angstrom": [[11.424, 0.0, 0.0], [-5.712, 9.894, 0.0], [0.0, 0.0, 25.515]], "sites_fractional": [["W", 0.1528, 0.6626, 0.0622], ["Se", 0.8202, 0.3293, 0.9965], ["Se", 0.8197, 0.3296, 0.1273], ["W", 0.321, 0.9968, 0.0625], ["Se", 0.9867, 0.6623, 0.9966], ["Se", 0.9856, 0.6633, 0.127], ["W", 0.1539, 0.1637, 0.0619], ["Se", 0.8183, 0.8287, 0.9963], ["Se", 0.8184, 0.8302, 0.1246], ["W", 0.3194, 0.4961, 0.0621], ["Se", 0.9878, 0.1639, 0.9962], ["Se", 0.986, 0.1619, 0.1267], ["W", 0.4862, 0.8299, 0.0618], ["Se", 0.1526, 0.4955, 0.9974], ["Se", 0.1526, 0.496, 0.1275], ["W", 0.4869, 0.3295, 0.0621], ["Se", 0.1557, 0.9974, 0.9975], ["Se", 0.152, 0.9958, 0.127], ["W", 0.6516, 0.6617, 0.0612], ["Se", 0.3206, 0.3303, 0.9969], ["Se", 0.32, 0.3297, 0.1272], ["W", 0.8195, 0.9973, 0.0607], ["Se", 0.4848, 0.6625, 0.9964], ["Se", 0.4867, 0.6633, 0.1269], ["W", 0.6533, 0.1633, 0.0619], ["Se", 0.3195, 0.8298, 0.9972], ["Se", 0.3197, 0.8292, 0.1273], ["W", 0.8193, 0.4955, 0.0618], ["Se", 0.4867, 0.1629, 0.9967], ["Se", 0.4874, 0.1635, 0.1276], ["W", 0.9861, 0.8294, 0.0614], ["Se", 0.6529, 0.4951, 0.9964], ["Se", 0.6535, 0.4971, 0.1271], ["W", 0.986, 0.3292, 0.0621], ["Se", 0.652, 0.9964, 0.9962], ["Se", 0.6539, 0.9963, 0.1267], ["O", 0.7928, 0.6185, 0.6755], ["B", 0.1697, 0.8316, 0.2889], ["Hf", 0.4603, 0.2106, 0.6489], ["Hf", 0.5927, 0.6975, 0.4098], ["Hf", 0.8589, 0.0224, 0.7261], ["O", 0.7377, 0.249, 0.4345], ["Hf", 0.3558, 0.1697, 0.5172], ["O", 0.297, 0.8568, 0.2984], ["O", 0.0758, 0.9037, 0.6552], ["O", 0.1819, 0.6814, 0.4508], ["O", 0.9638, 0.7371, 0.5749], ["Hf", 0.3262, 0.372, 0.807], ["O", 0.624, 0.2968, 0.8102], ["O", 0.1574, 0.1953, 0.3996], ["O", 0.7316, 0.5009, 0.5753], ["O", 0.7485, 0.7859, 0.5688], ["O", 0.7363, 0.7371, 0.4646], ["O", 0.6789, 0.0406, 0.7321], ["O", 0.3207, 0.2992, 0.6391], ["O", 0.0734, 0.1229, 0.6962], ["O", 0.8466, 0.1243, 0.6577], ["Hf", 0.8013, 0.0947, 0.4347], ["Hf", 0.4152, 0.4687, 0.6807], ["B", 0.2292, 0.5384, 0.86], ["O", 0.4271, 0.1934, 0.44], ["B", 0.5446, 0.941, 0.7277], ["Hf", 0.7429, 0.2273, 0.6879], ["O", 0.2961, 0.0788, 0.5958], ["O", 0.5707, 0.4292, 0.6661], ["O", 0.4608, 0.6477, 0.4706], ["Hf", 0.4534, 0.8794, 0.3401], ["O", 0.7894, 0.707, 0.3641], ["Hf", 0.5391, 0.0998, 0.4366], ["Hf", 0.9085, 0.7599, 0.2929], ["O", 0.9794, 0.9283, 0.8927], ["O", 0.777, 0.5638, 0.2836], ["O", 0.5229, 0.8412, 0.5733], ["O", 0.948, 0.9745, 0.593], ["O", 0.1017, 0.9258, 0.3886], ["O", 0.7778, 0.8582, 0.6852], ["O", 0.9744, 0.7736, 0.4645], ["Hf", 0.3857, 0.7321, 0.6318], ["O", 0.1915, 0.4479, 0.4952], ["O", 0.9438, 0.036, 0.4574], ["Hf", 0.1383, 0.0742, 0.3293], ["O", 0.0568, 0.7075, 0.2902], ["O", 0.7624, 0.4042, 0.6555], ["O", 0.4738, 0.3513, 0.7661], ["O", 0.5822, 0.1263, 0.6316], ["O", 0.8648, 0.5077, 0.3907], ["Hf", 0.029, 0.0346, 0.8291], ["Hf", 0.1112, 0.2285, 0.4763], ["O", 0.3193, 0.6946, 0.7701], ["O", 0.8984, 0.1778, 0.3623], ["O", 0.4701, 0.1607, 0.2689], ["Hf", 0.8235, 0.6593, 0.5157], ["O", 0.3267, 0.5024, 0.8571], ["Hf", 0.1628, 0.9625, 0.7361], ["Hf", 0.7755, 0.0049, 0.3181], ["B", 0.7421, 0.2909, 0.81], ["O", 0.12, 0.2135, 0.2925], ["B", 0.3229, 0.8166, 0.7624], ["O", 0.2097, 0.8231, 0.7553], ["O", 0.8158, 0.3076, 0.7634], ["O", 0.1358, 0.9341, 0.2804], ["O", 0.5035, 0.3127, 0.5669], ["O", 0.9702, 0.9287, 0.7612], ["B", 0.4691, 0.219, 0.3153], ["O", 0.9281, 0.3462, 0.6438], ["O", 0.347, 0.1967, 0.3355], ["O", 0.1278, 0.2417, 0.8304], ["O", 0.2908, 0.4446, 0.3782], ["O", 0.3122, 0.5957, 0.5642], ["Hf", 0.1406, 0.1353, 0.6173], ["O", 0.5026, 0.8528, 0.6871], ["O", 0.772, 0.2545, 0.5542], ["O", 0.9269, 0.9482, 0.3312], ["O", 0.575, 0.2392, 0.7203], ["O", 0.252, 0.7881, 0.617], ["O", 0.2408, 0.335, 0.7321], ["O", 0.6281, 0.0051, 0.4766], ["O", 0.4922, 0.0947, 0.5173], ["O", 0.1044, 0.4633, 0.8367], ["O", 0.7329, 0.8989, 0.3948], ["B", 0.111, 0.2449, 0.721], ["O", 0.2228, 0.9468, 0.5096], ["O", 0.5794, 0.2985, 0.3445], ["O", 0.45, 0.9326, 0.7631], ["O", 0.5874, 0.5324, 0.5259], ["O", 0.3053, 0.5807, 0.6889], ["O", 0.8526, 0.0784, 0.2486], ["O", 0.0596, 0.2541, 0.6095], ["O", 0.5912, 0.8769, 0.294], ["Hf", 0.9065, 0.871, 0.4147], ["O", 0.8448, 0.8168, 0.2334], ["O", 0.9498, 0.258, 0.472], ["Hf", 0.8761, 0.432, 0.5806], ["O", 0.6212, 0.0446, 0.3701], ["O", 0.3685, 0.9357, 0.4063], ["Hf", 0.9621, 0.2835, 0.8134], ["Hf", 0.6283, 0.0574, 0.5566], ["Hf", 0.0943, 0.3364, 0.3412], ["O", 0.8775, 0.5149, 0.5027], ["B", 0.6013, 0.4426, 0.5572], ["B", 0.5552, 0.2962, 0.7646], ["O", 0.2088, 0.0607, 0.8048], ["Hf", 0.5276, 0.6725, 0.5465], ["O", 0.0776, 0.4513, 0.4011], ["O", 0.0052, 0.259, 0.7365], ["Hf", 0.9137, 0.4181, 0.4448], ["O", 0.8024, 0.2744, 0.8525], ["B", 0.7102, 0.4872, 0.6654], ["O", 0.4297, 0.7199, 0.381], ["Hf", 0.1637, 0.8733, 0.5861], ["O", 0.4936, 0.6112, 0.6236], ["O", 0.3174, 0.0953, 0.6974], ["O", 0.8753, 0.0704, 0.8072], ["Hf", 0.2691, 0.5756, 0.4297], ["O", 0.0709, 0.5007, 0.5596], ["Hf", 0.1802, 0.8496, 0.4415], ["Hf", 0.3746, 0.3252, 0.4019], ["O", 0.2578, 0.6522, 0.8883], ["B", 0.1873, 0.5129, 0.5418], ["Hf", 0.8692, 0.7932, 0.6401], ["B", 0.3501, 0.6159, 0.7406], ["B", 0.8261, 0.934, 0.5686], ["O", 0.4259, 0.5586, 0.7569], ["B", 0.9512, 0.2411, 0.6347], ["O", 0.5532, 0.5059, 0.3919], ["O", 0.783, 0.0146, 0.5526], ["Hf", 0.7156, 0.4975, 0.3532], ["O", 0.083, 0.4515, 0.2891], ["O", 0.3775, 0.2554, 0.862], ["O", 0.1621, 0.1492, 0.5366], ["O", 0.3269, 0.3198, 0.4769], ["H", 0.9483, 0.1435, 0.2469], ["H", 0.5601, 0.1912, 0.2564], ["H", 0.8585, 0.907, 0.2287], ["H", 0.0693, 0.5288, 0.2902], ["H", 0.4706, 0.2748, 0.8586], ["H", 0.3205, 0.1651, 0.8432], ["H", 0.0247, 0.902, 0.9177], ["H", 0.1816, 0.6661, 0.8876]]}, "structure_after_r2scan": {"lattice_angstrom": [[11.424, 0.0, 0.0], [-5.712, 9.894, 0.0], [0.0, 0.0, 25.515]], "sites_fractional": [["W", 0.1146, 0.6931, 0.0632], ["Se", 0.7809, 0.3599, 0.9978], ["Se", 0.7809, 0.36, 0.1289], ["W", 0.2815, 0.0267, 0.0638], ["Se", 0.9478, 0.6927, 0.9978], ["Se", 0.9478, 0.6937, 0.1284], ["W", 0.1148, 0.1939, 0.0633], ["Se", 0.7801, 0.8599, 0.9972], ["Se", 0.7793, 0.8611, 0.1268], ["W", 0.2811, 0.5267, 0.0631], ["Se", 0.9489, 0.1945, 0.9972], ["Se", 0.9472, 0.1929, 0.1283], ["W", 0.4478, 0.8597, 0.063], ["Se", 0.1136, 0.5258, 0.998], ["Se", 0.1144, 0.5265, 0.1288], ["W", 0.4478, 0.3599, 0.0633], ["Se", 0.1169, 0.0287, 0.9983], ["Se", 0.1136, 0.0264, 0.129], ["W", 0.6132, 0.6926, 0.0625], ["Se", 0.2814, 0.3602, 0.9976], ["Se", 0.2812, 0.3603, 0.1288], ["W", 0.7807, 0.0277, 0.0622], ["Se", 0.4469, 0.6929, 0.9972], ["Se", 0.4479, 0.6932, 0.1285], ["W", 0.6143, 0.1934, 0.0633], ["Se", 0.281, 0.8603, 0.9979], ["Se", 0.2813, 0.8595, 0.1289], ["W", 0.7808, 0.5264, 0.0632], ["Se", 0.4477, 0.193, 0.998], ["Se", 0.4481, 0.1937, 0.1291], ["W", 0.9477, 0.8604, 0.0629], ["Se", 0.614, 0.5256, 0.9975], ["Se", 0.6145, 0.5274, 0.1286], ["W", 0.9474, 0.36, 0.0633], ["Se", 0.6134, 0.027, 0.9972], ["Se", 0.6147, 0.0265, 0.1285], ["O", 0.8063, 0.6165, 0.6692], ["B", 0.1736, 0.8112, 0.29], ["Hf", 0.4714, 0.2053, 0.6467], ["Hf", 0.6072, 0.6942, 0.4083], ["Hf", 0.8679, 0.0166, 0.7264], ["O", 0.7527, 0.2259, 0.4376], ["Hf", 0.3716, 0.1606, 0.5151], ["O", 0.2995, 0.8286, 0.2966], ["O", 0.0873, 0.907, 0.6518], ["O", 0.2003, 0.6738, 0.4534], ["O", 0.9763, 0.7354, 0.5723], ["Hf", 0.3295, 0.3703, 0.8082], ["O", 0.633, 0.3065, 0.8057], ["O", 0.1766, 0.1791, 0.399], ["O", 0.7465, 0.487, 0.5717], ["O", 0.7613, 0.7865, 0.5663], ["O", 0.7523, 0.7213, 0.4629], ["O", 0.6873, 0.0351, 0.7313], ["O", 0.3331, 0.2955, 0.6401], ["O", 0.0832, 0.1179, 0.6964], ["O", 0.8555, 0.1157, 0.6557], ["Hf", 0.8217, 0.0772, 0.4505], ["Hf", 0.4306, 0.4608, 0.6838], ["B", 0.227, 0.5369, 0.8582], ["O", 0.4343, 0.1724, 0.4375], ["B", 0.5522, 0.9362, 0.7284], ["Hf", 0.7535, 0.2217, 0.6864], ["O", 0.311, 0.0712, 0.5946], ["O", 0.586, 0.4253, 0.6608], ["O", 0.4813, 0.6444, 0.4711], ["Hf", 0.4601, 0.8607, 0.3378], ["O", 0.8003, 0.7005, 0.3637], ["Hf", 0.5536, 0.0852, 0.4324], ["Hf", 0.915, 0.7525, 0.2914], ["O", 0.9783, 0.9029, 0.8862], ["O", 0.7812, 0.5567, 0.2825], ["O", 0.5417, 0.8394, 0.5759], ["O", 0.9589, 0.9762, 0.5891], ["O", 0.1143, 0.9123, 0.3871], ["O", 0.7911, 0.855, 0.684], ["O", 0.9905, 0.7586, 0.4627], ["Hf", 0.3979, 0.725, 0.6321], ["O", 0.216, 0.4399, 0.4971], ["O", 0.9738, 0.0256, 0.4613], ["Hf", 0.1483, 0.0613, 0.3276], ["O", 0.0568, 0.691, 0.295], ["O", 0.7789, 0.4008, 0.6538], ["O", 0.4844, 0.3591, 0.7573], ["O", 0.5929, 0.1195, 0.6306], ["O", 0.8618, 0.4856, 0.3922], ["Hf", 0.0356, 0.0294, 0.83], ["Hf", 0.1362, 0.224, 0.4753], ["O", 0.3197, 0.6888, 0.7673], ["O", 0.9138, 0.1634, 0.3749], ["O", 0.4986, 0.1302, 0.2779], ["Hf", 0.8401, 0.6464, 0.513], ["O", 0.3239, 0.4991, 0.8562], ["Hf", 0.172, 0.9649, 0.7355], ["Hf", 0.7824, 0.0016, 0.3257], ["B", 0.7465, 0.2914, 0.8072], ["O", 0.126, 0.2014, 0.2945], ["B", 0.3298, 0.8141, 0.7621], ["O", 0.2194, 0.8266, 0.755], ["O", 0.8214, 0.3037, 0.7613], ["O", 0.1468, 0.9183, 0.2803], ["O", 0.5159, 0.3033, 0.5658], ["O", 0.9792, 0.9269, 0.7613], ["B", 0.4824, 0.2009, 0.3173], ["O", 0.9417, 0.339, 0.6441], ["O", 0.3572, 0.1828, 0.3298], ["O", 0.1325, 0.2387, 0.831], ["O", 0.2951, 0.4258, 0.3809], ["O", 0.3289, 0.5945, 0.564], ["Hf", 0.1561, 0.1289, 0.6177], ["O", 0.5077, 0.8466, 0.6883], ["O", 0.786, 0.2405, 0.5546], ["O", 0.9362, 0.9405, 0.3323], ["O", 0.5842, 0.2369, 0.7174], ["O", 0.2646, 0.7821, 0.6155], ["O", 0.2464, 0.3306, 0.7332], ["O", 0.6246, 0.9835, 0.4753], ["O", 0.5073, 0.0887, 0.5166], ["O", 0.103, 0.4583, 0.8345], ["O", 0.7517, 0.8976, 0.4029], ["B", 0.1181, 0.2392, 0.7212], ["O", 0.2364, 0.9381, 0.5081], ["O", 0.5829, 0.2915, 0.3492], ["O", 0.459, 0.9278, 0.7643], ["O", 0.5979, 0.5256, 0.5286], ["O", 0.316, 0.5721, 0.688], ["O", 0.829, 0.1043, 0.261], ["O", 0.0744, 0.2479, 0.6108], ["O", 0.6081, 0.8409, 0.305], ["Hf", 0.9231, 0.8618, 0.415], ["O", 0.8689, 0.8184, 0.2301], ["O", 0.9754, 0.2535, 0.4771], ["Hf", 0.8913, 0.4201, 0.5795], ["O", 0.625, 0.0352, 0.3633], ["O", 0.3802, 0.9198, 0.4033], ["Hf", 0.9635, 0.2767, 0.8131], ["Hf", 0.6332, 0.0464, 0.5558], ["Hf", 0.0973, 0.3175, 0.3445], ["O", 0.8949, 0.5019, 0.5016], ["B", 0.6141, 0.4336, 0.557], ["B", 0.5649, 0.3017, 0.7594], ["O", 0.2193, 0.067, 0.8026], ["Hf", 0.5417, 0.6659, 0.5474], ["O", 0.091, 0.4452, 0.4027], ["O", 0.0095, 0.25, 0.7364], ["Hf", 0.9239, 0.4012, 0.4435], ["O", 0.8018, 0.2704, 0.8501], ["B", 0.725, 0.4837, 0.6609], ["O", 0.4362, 0.7065, 0.3829], ["Hf", 0.1772, 0.8677, 0.5845], ["O", 0.5075, 0.6061, 0.6251], ["O", 0.325, 0.0932, 0.6951], ["O", 0.8824, 0.0654, 0.8073], ["Hf", 0.2842, 0.5653, 0.4311], ["O", 0.087, 0.4906, 0.5593], ["Hf", 0.1955, 0.8388, 0.4404], ["Hf", 0.3915, 0.3115, 0.3983], ["O", 0.256, 0.653, 0.8842], ["B", 0.2049, 0.5057, 0.5419], ["Hf", 0.8805, 0.794, 0.6364], ["B", 0.3556, 0.6105, 0.74], ["B", 0.8414, 0.9323, 0.5618], ["O", 0.4305, 0.5549, 0.7589], ["B", 0.9638, 0.2333, 0.6344], ["O", 0.5612, 0.501, 0.3897], ["O", 0.7989, 0.0087, 0.5378], ["Hf", 0.7234, 0.4924, 0.3522], ["O", 0.0638, 0.4206, 0.2929], ["O", 0.3965, 0.2602, 0.8576], ["O", 0.1843, 0.1493, 0.5376], ["O", 0.3499, 0.3119, 0.4742], ["H", 0.908, 0.1776, 0.245], ["H", 0.5927, 0.1609, 0.2705], ["H", 0.8752, 0.903, 0.2211], ["H", 0.0532, 0.4997, 0.2939], ["H", 0.4899, 0.2799, 0.8544], ["H", 0.3382, 0.1681, 0.8407], ["H", 0.9497, 0.8653, 0.9205], ["H", 0.1795, 0.6668, 0.8842]]}, "definitions": "The barrier for holes is the channel's valence edge less the insulator's, and that for electrons is the insulator's conduction edge less the channel's. By our own rule, the glass's valence edge passes over one filled level for every 20 anions, which in oxides usually puts it 0.2 to 0.7 eV under the highest, and with nitrogen can put it further. Its conduction edge passes over up to as many empty levels that are spread over fewer than ten atoms.", "run_times": ["r²SCAN and HSE06 on the channel in our DFT code, 2 runs (3 to 12 atoms): 24 to 45 s each on 16 vCPUs (AMD EPYC, Intel Xeon).", "melt, quench and vibrations of the glass with PET-MAD, 6 runs (114 atoms): 2,538 to 2,713 s each on 4 vCPUs (AMD EPYC).", "r²SCAN relaxation of the glass in our DFT code, 6 runs (114 atoms): 170 to 969 s each on 16 vCPUs (AMD EPYC, Intel Xeon).", "levels of the glass in our DFT code, once with HSE06 and twice with dielectric-dependent PBE0, 6 runs (114 atoms): 505 to 909 s each on 16 vCPUs (AMD EPYC, Intel Xeon).", "melt and quench of the film with PET-MAD, 16 runs (143 atoms): 2,099 to 2,759 s each on 4 vCPUs (AMD EPYC).", "relaxation of the sheet on the film with PET-MAD and D3, 16 runs (179 atoms): 391 to 828 s each on 4 vCPUs (AMD EPYC, Intel Xeon).", "r²SCAN+rVV10 relaxation of the stack in our DFT code, 16 runs (179 atoms): 109 to 521 s each on 16 vCPUs (AMD EPYC, Intel Xeon)."]}